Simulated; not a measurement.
{"formula": "C8H16Cl2O2Pt", "space_group": "C2/c", "property": "effective masses", "method": {"name": "r²SCAN+rVV10 without spin–orbit coupling or phonons, as the bare bands' conductivity masses, averaged over each edge's carriers at 300 K", "program": "The DFT code and BoltzTraP2 26.3.1"}, "notes": ["A carrier's mass is the harmonic mean over directions.", "The distance to the next band is the least at one k-point, among the states within 0.1 eV of the edge.", "A density-of-states mass gives the effective density of states at 300 K, and can lie under the conductivity mass where a band isn't parabolic.", "Spin–orbit coupling on its heavy atoms can change the masses markedly.", "Values are capped at 50 mₑ. A heavier mass is only rough, and the interpolation's noise can make it far too light.", "Coordinates of k are in the reciprocal axes of the conventional cell.", "The remaining notes are on the crystal's structure and ground state.", "In a crystal of molecules, the gap in r²SCAN+rVV10 was typically 35 to 45% narrower than by G₀W₀ in our tests.", "With spin–orbit coupling a gap in r²SCAN+rVV10 is usually too narrow, so it needn't be nearer the real one than the gap without."], "structure": {"cell": {"a": 15.798, "b": 7.107, "c": 10.458, "beta": 99.59}, "sites": [["Pt", "4e", 0, 0.0254, 0.25], ["H", "8f", 0.0297, 0.4384, 0.4062], ["H", "8f", 0.0287, 0.236, 0.5007], ["H", "8f", 0.1324, 0.4571, 0.6192], ["H", "8f", 0.1278, 0.1608, 0.1019], ["H", "8f", 0.1861, 0.4871, 0.4845], ["H", "8f", 0.1922, 0.2704, 0.5689], ["H", "8f", 0.1928, 0.0008, 0.2087], ["H", "8f", 0.2374, 0.22, 0.1659], ["C", "8f", 0.0696, 0.3184, 0.4469], ["C", "8f", 0.0828, 0.2079, 0.3313], ["C", "8f", 0.1502, 0.3881, 0.5344], ["C", "8f", 0.1798, 0.1478, 0.1838], ["O", "8f", 0.156, 0.2411, 0.2968], ["Cl", "8f", 0.0975, 0.2132, 0.8432]], "relaxed_in": "r²SCAN+rVV10", "starting_structure": "a measured one from the Crystallography Open Database"}, "values": {"electron_mass_mₑ": 15, "electron_masses_by_direction_mₑ": {"along b": 7.3, "at 26° from the normal to the ab plane": 22, "at 4° from [10−1]": "over 50"}, "electron_density_of_states_mass_mₑ": 11, "effective_density_of_conduction_states_at_300_K_per_cm3": 9.7e+20, "conduction_bottom_at": "Γ", "distance_to_the_next_conduction_band_eV": 0.0, "hole_mass_mₑ": 23, "hole_masses_by_direction_mₑ": {"at 3° from a": 12, "along b": 34, "at 3° from the normal to the ab plane": "over 50"}, "hole_density_of_states_mass_mₑ": 13, "effective_density_of_valence_states_at_300_K_per_cm3": 1.2e+21, "valence_top_at": "zone-boundary point k = (1, 0, 0)", "distance_to_the_next_valence_band_eV": 0.0}, "ground_state": {"method": "r²SCAN+rVV10", "program": "dft", "energy_above_hull_meV_per_atom": 161, "magnetic_order": "none"}, "notes_on_the_results": {"notes": ["Electrons, whose edge lies at Γ: 7.29 mₑ along b, 22.3 at 26° from the normal to the ab plane and 59 at 4° from [10−1], with a harmonic mean of 15.1. Their density-of-states mass, with all bands and valleys, is 11.4 mₑ. At the edge's own wavevector, the next band lies 0.06 eV higher. Among the states within 0.1 eV of the edge, that vertical distance falls to zero.", "Holes, whose edge lies at the zone-boundary point k = (1, 0, 0): 11.8 mₑ at 3° from a, 34.4 along b and 54 at 3° from the normal to the ab plane, with a harmonic mean of 22.7. Their density-of-states mass, with all bands and valleys, is 13.0 mₑ. At the edge's own wavevector, the next band lies 0.04 eV lower. Among the states within 0.1 eV of the edge, that vertical distance falls to zero.", "The remaining notes are on the crystal's structure and ground state.", "Its volume ends 6% smaller than in the measured structure from which it began. The calculation leaves out thermal and zero-point expansion."], "on_the_method": {"known_error": "We have no test on crystals of molecules or on bands as narrow as its electrons' and holes', whose masses depend strongly on the functional, and whose real carriers often hop as small polarons."}}, "run_times": {"this_property": ["r²SCAN+rVV10 single point with band energies, 4 runs (58 atoms, 24 k-points): from 21 s (bands at 31 k-points) to 72 s (bands at 320 k-points) on 16 vCPUs (Intel Xeon), summing to 3.0 min.", "BoltzTraP2, band interpolation and Boltzmann transport (58 atoms, 11 bands, 106 irreducible k-points): 3 s on 4 vCPUs (AMD EPYC).", "Together these used 48 vCPU-minutes."]}}